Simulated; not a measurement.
{"material": "Sn(100) on ScN(001) (rock salt structure)", "family": "metal films on covalent crystals", "design": {"metal": "Sn(100)", "substrate": "ScN(001)"}, "interface": "Sn(100) on ScN(001) (rock salt structure)", "metal_structure": "β-tin", "model": "A clean film on a clean face, at 0 K. It is strained to a common cell with at least six of its atoms to a layer, and never to a smaller one or a multiple of that, even where the two lattices match, so it usually meets the face at many different sites. The work of adhesion is the work to part them, or twice the metal's surface energy if that is less. The contact angle follows from it by the Young–Dupré equation.", "method": "r²SCAN+rVV10 with PAW at 450 eV, in the DFT code. The learned potential PET-MAD searched for the face's reconstruction and the film's placing, and DFT relaxed the lowest that it found, with the ceramic's lower half held and the film's outer layers rigid. There is no dipole correction. Each material's crystal and surface energy, and an insulator's band edges, were calculated once beforehand, and aren't among this design's timed runs.", "check_against_measurements": {"summary": "This method failed its check. The work of adhesion was compared with published wetting, mostly read at second hand. Nearly all is of liquid drops, whose works were divided by 0.78, the median ratio of the liquids' measured tensions to the calculated surface energies. On 27 pairs, changes were 0.65 J/m² off, where 0.45 was allowed and predicting none gives 0.61, and the values were 0.7 J/m² too high on average, perhaps because the measured faces were oxidised. Changes of metal on one crystal were 0.44 off, against 0.70, and changes of crystal 0.92, against 0.36. The angle was not scored, and the height and the barrier are unchecked. Only six of the listed crystals were compared, and no film of Sb, Bi or a compound.", "properties": {}}, "warnings": ["A barrier below about 1 eV may be no barrier at all, since r²SCAN's Fermi level stops near its own conduction edge, which lies up to 0.8 eV below HSE06's."], "caution": "Some of these results are doubtful; see the notes after them.", "work_of_adhesion_J_per_m2": 0.84, "work_to_part_J_per_m2": 0.84, "work_to_part_before_sides_relax_J_per_m2": 1.14, "work_to_part_by_PET_MAD_J_per_m2": 0.62, "given_back_as_sides_relax_J_per_m2": {"film": 0.27, "ceramic": 0.02}, "contact_angle_degrees": 65, "metal_surface_energy_J_per_m2": 0.59, "ceramic_surface_energy_mean_of_both_faces_J_per_m2": 1.58, "first_layer_above_highest_ceramic_atom_angstrom": 2.6, "first_layer_to_nearest_ceramic_atom": {"Sn–Sc": {"least_angstrom": 3.14, "mean_angstrom": 3.3, "film_atoms": 12, "film_atoms_near_the_least": 10, "near_means_within_angstrom": 0.35}, "Sn–N": {"least_angstrom": 2.32, "mean_angstrom": 2.67, "film_atoms": 12, "film_atoms_near_the_least": 10, "near_means_within_angstrom": 0.35}}, "in_the_top_angstrom_of_a_cell_of_the_bare_face": "1 N and 1 Sc", "area_angstrom2": 110.8, "film_principal_strains": [0.0623, -0.0606], "angle_as_laid_between_film_shortest_in_plane_bond_and_face_shortest_repeat_degrees": 0.0, "k_mesh": [3, 3, 1], "electron_barrier_with_HSE06_edges_eV": -0.43, "ceramic_HSE06_gap_on_its_mesh_eV": 0.91, "barrier_range_over_the_middle_atoms_eV": 0.34, "barrier_definition": "The bulk's HSE06 conduction edge, lined up on the electrostatic potential at the slab's middle atoms, less the slab's r²SCAN+rVV10 Fermi level. The range is the span of those atoms' line-ups. That span is between single sites of a thin, relaxed slab, and isn't the mean's error. In 173 test designs the innermost atoms alone moved the mean by at most about 0.25 eV.", "bulk_HSE06_and_r2SCAN_edges_seconds_on_16_CPUs": 4, "crystals": ["ScN is indexed in Fm-3m, with a = 4.489 Å, as DFT relaxed it. It started from the Crystallography Open Database's entry 1539297, which PET-MAD relaxed first."], "structure_relaxed_by_PET_MAD": {"cell_angstrom": [[3.174, 9.523, 0.0], [-9.523, 6.349, 0.0], [0.0, 0.0, 29.236]], "elements": ["Sc", "Sc", "Sc", "Sc", "Sc", "Sc", "Sc", "Sc", "Sc", "Sc", "Sc", "N", "N", "N", "N", "N", "N", "N", "N", "N", "N", "N", "Sc", "Sc", "Sc", "Sc", "Sc", "Sc", "Sc", "Sc", "Sc", "Sc", "Sc", "N", "N", "N", "N", "N", "N", "N", "N", "N", "N", "N", "Sc", "Sc", "Sc", "Sc", "Sc", "Sc", "Sc", "Sc", "Sc", "Sc", "Sc", "N", "N", "N", "N", "N", "N", "N", "N", "N", "N", "N", "Sc", "Sc", "Sc", "Sc", "Sc", "Sc", "Sc", "Sc", "Sc", "Sc", "Sc", "N", "N", "N", "N", "N", "N", "N", "N", "N", "N", "N", "Sn", "Sn", "Sn", "Sn", "Sn", "Sn", "Sn", "Sn", "Sn", "Sn", "Sn", "Sn", "Sn", "Sn", "Sn", "Sn", "Sn", "Sn", "Sn", "Sn", "Sn", "Sn", "Sn", "Sn", "Sn", "Sn", "Sn", "Sn", "Sn", "Sn", "Sn", "Sn", "Sn", "Sn", "Sn", "Sn", "Sn", "Sn", "Sn", "Sn", "Sn", "Sn", "Sn", "Sn", "Sn", "Sn", "Sn", "Sn"], "positions_angstrom": [[-4.761, 7.936, 5.506], [-4.761, 11.11, 5.506], [-4.761, 14.284, 5.506], [-1.587, 4.761, 5.506], [-1.587, 7.936, 5.506], [-1.587, 11.11, 5.506], [-4.761, 4.761, 5.506], [-7.936, 7.936, 5.506], [-7.936, 11.11, 5.506], [1.587, 7.936, 5.506], [-1.587, 1.587, 5.506], [-6.349, 6.349, 5.5], [-6.349, 9.523, 5.5], [-6.349, 12.698, 5.5], [-3.174, 3.175, 5.5], [-3.174, 6.349, 5.5], [-3.174, 9.523, 5.5], [-3.174, 12.698, 5.5], [-0.0, 0.0, 5.5], [-0.0, 3.175, 5.5], [-0.0, 6.349, 5.5], [-0.0, 9.523, 5.5], [-6.349, 6.349, 7.69], [-6.349, 9.523, 7.69], [-6.349, 12.697, 7.69], [-3.174, 3.174, 7.69], [-3.174, 6.349, 7.69], [-3.174, 9.523, 7.69], [-3.174, 12.697, 7.69], [0.0, 0.0, 7.69], [0.0, 3.174, 7.69], [0.0, 6.349, 7.69], [0.0, 9.523, 7.69], [-4.762, 7.936, 7.69], [-4.762, 11.11, 7.69], [-4.762, 14.285, 7.69], [-1.587, 4.762, 7.69], [-1.587, 7.936, 7.69], [-1.587, 11.11, 7.69], [-4.762, 4.762, 7.69], [-7.936, 7.936, 7.69], [1.587, 4.762, 7.69], [1.587, 7.936, 7.69], [-1.587, 1.587, 7.69], [-4.762, 7.936, 9.913], [-4.763, 11.113, 9.908], [-4.759, 14.282, 9.912], [-1.584, 4.768, 9.924], [-1.591, 7.939, 9.912], [-1.588, 11.109, 9.907], [-4.762, 4.763, 9.912], [-7.941, 7.93, 9.924], [1.587, 4.76, 9.914], [1.588, 7.937, 9.917], [-1.588, 1.59, 9.915], [-6.354, 6.346, 9.969], [-6.354, 9.519, 9.962], [-6.347, 12.694, 9.964], [-3.17, 3.179, 9.961], [-3.17, 6.353, 9.969], [-3.174, 9.517, 9.957], [-3.176, 12.703, 9.955], [0.002, 0.004, 9.972], [-0.0, 3.175, 9.974], [-0.003, 6.346, 9.974], [-0.004, 9.527, 9.963], [-6.345, 6.331, 12.139], [-6.316, 9.527, 12.122], [-6.353, 12.71, 12.131], [-3.212, 3.17, 12.122], [-3.185, 6.363, 12.14], [-3.184, 9.556, 12.128], [-3.169, 12.669, 12.127], [-9.561, 6.307, 12.15], [-0.002, 3.172, 12.141], [0.038, 6.391, 12.146], [0.006, 9.514, 12.128], [-4.766, 7.935, 12.137], [-4.758, 11.106, 12.103], [-4.771, 14.274, 12.161], [-1.58, 4.772, 12.161], [-1.578, 7.947, 12.165], [-1.593, 11.115, 12.104], [-4.762, 4.761, 12.131], [-7.948, 7.927, 12.162], [1.596, 4.773, 12.161], [1.587, 7.936, 12.103], [-1.598, 1.577, 12.157], [-8.082, 17.672, 14.537], [-7.946, 20.639, 14.466], [-11.213, 23.752, 14.595], [-5.821, 22.796, 15.687], [-11.108, 26.932, 14.678], [-10.84, 29.957, 14.57], [-4.755, 17.453, 14.475], [-4.631, 20.421, 14.526], [-8.202, 23.977, 14.55], [-3.72, 24.791, 15.614], [-7.948, 27.01, 14.674], [-11.004, 20.674, 14.602], [-5.649, 16.583, 17.928], [-4.712, 19.626, 17.82], [-10.152, 21.05, 17.767], [-3.585, 22.629, 17.959], [-8.96, 24.259, 17.829], [-8.0, 27.467, 17.785], [-8.096, 18.398, 17.81], [-7.156, 21.437, 17.931], [-12.17, 23.33, 17.773], [-6.022, 24.954, 17.954], [-11.166, 26.441, 17.783], [-10.183, 29.66, 17.829], [-7.859, 19.009, 20.802], [-6.801, 22.183, 20.802], [-12.091, 23.77, 20.802], [-5.743, 25.358, 20.802], [-11.033, 26.945, 20.802], [-9.975, 30.119, 20.802], [-4.949, 19.009, 20.802], [-3.891, 22.183, 20.802], [-9.182, 23.77, 20.802], [-2.833, 25.358, 20.802], [-8.124, 26.945, 20.802], [-10.24, 20.596, 20.802], [-5.743, 16.628, 23.736], [-4.685, 19.802, 23.736], [-9.975, 21.39, 23.736], [-3.626, 22.977, 23.736], [-8.917, 24.564, 23.736], [-7.859, 27.738, 23.736], [-8.123, 18.215, 23.736], [-7.065, 21.39, 23.736], [-12.356, 22.977, 23.736], [-6.007, 24.564, 23.736], [-11.298, 26.151, 23.736], [-10.24, 29.325, 23.736]]}, "structure_relaxed_by_DFT": {"cell_angstrom": [[3.174, 9.523, 0.0], [-9.523, 6.349, 0.0], [0.0, 0.0, 29.236]], "elements": ["Sc", "Sc", "Sc", "Sc", "Sc", "Sc", "Sc", "Sc", "Sc", "Sc", "Sc", "N", "N", "N", "N", "N", "N", "N", "N", "N", "N", "N", "Sc", "Sc", "Sc", "Sc", "Sc", "Sc", "Sc", "Sc", "Sc", "Sc", "Sc", "N", "N", "N", "N", "N", "N", "N", "N", "N", "N", "N", "Sc", "Sc", "Sc", "Sc", "Sc", "Sc", "Sc", "Sc", "Sc", "Sc", "Sc", "N", "N", "N", "N", "N", "N", "N", "N", "N", "N", "N", "Sc", "Sc", "Sc", "Sc", "Sc", "Sc", "Sc", "Sc", "Sc", "Sc", "Sc", "N", "N", "N", "N", "N", "N", "N", "N", "N", "N", "N", "Sn", "Sn", "Sn", "Sn", "Sn", "Sn", "Sn", "Sn", "Sn", "Sn", "Sn", "Sn", "Sn", "Sn", "Sn", "Sn", "Sn", "Sn", "Sn", "Sn", "Sn", "Sn", "Sn", "Sn", "Sn", "Sn", "Sn", "Sn", "Sn", "Sn", "Sn", "Sn", "Sn", "Sn", "Sn", "Sn", "Sn", "Sn", "Sn", "Sn", "Sn", "Sn", "Sn", "Sn", "Sn", "Sn", "Sn", "Sn"], "positions_angstrom": [[-4.761, 7.936, 5.506], [-4.761, 11.11, 5.506], [-4.761, 14.284, 5.506], [-1.587, 4.761, 5.506], [-1.587, 7.936, 5.506], [-1.587, 11.11, 5.506], [-4.761, 4.761, 5.506], [-7.936, 7.936, 5.506], [-7.936, 11.11, 5.506], [1.587, 7.936, 5.506], [-1.587, 1.587, 5.506], [-6.349, 6.349, 5.5], [-6.349, 9.523, 5.5], [-6.349, 12.698, 5.5], [-3.174, 3.175, 5.5], [-3.174, 6.349, 5.5], [-3.174, 9.523, 5.5], [-3.174, 12.698, 5.5], [-0.0, 0.0, 5.5], [-0.0, 3.175, 5.5], [-0.0, 6.349, 5.5], [-0.0, 9.523, 5.5], [-6.349, 6.349, 7.69], [-6.349, 9.523, 7.69], [-6.349, 12.697, 7.69], [-3.174, 3.174, 7.69], [-3.174, 6.349, 7.69], [-3.174, 9.523, 7.69], [-3.174, 12.697, 7.69], [0.0, 0.0, 7.69], [0.0, 3.174, 7.69], [0.0, 6.349, 7.69], [0.0, 9.523, 7.69], [-4.762, 7.936, 7.69], [-4.762, 11.11, 7.69], [-4.762, 14.285, 7.69], [-1.587, 4.762, 7.69], [-1.587, 7.936, 7.69], [-1.587, 11.11, 7.69], [-4.762, 4.762, 7.69], [-7.936, 7.936, 7.69], [1.587, 4.762, 7.69], [1.587, 7.936, 7.69], [-1.587, 1.587, 7.69], [-4.762, 7.934, 9.922], [-4.763, 11.114, 9.924], [-4.761, 14.282, 9.926], [-1.583, 4.767, 9.932], [-1.588, 7.938, 9.926], [-1.587, 11.105, 9.925], [-4.762, 4.762, 9.921], [-7.941, 7.93, 9.932], [1.588, 4.761, 9.928], [1.587, 7.936, 9.923], [-1.589, 1.587, 9.928], [-6.352, 6.345, 9.956], [-6.352, 9.522, 9.956], [-6.346, 12.692, 9.96], [-3.172, 3.174, 9.956], [-3.172, 6.352, 9.956], [-3.173, 9.522, 9.956], [-3.176, 12.696, 9.956], [-0.0, 0.001, 9.964], [-0.0, 3.174, 9.965], [-0.001, 6.347, 9.964], [-0.003, 9.527, 9.96], [-6.346, 6.334, 12.134], [-6.327, 9.523, 12.123], [-6.363, 12.719, 12.145], [-3.197, 3.174, 12.123], [-3.18, 6.359, 12.133], [-3.179, 9.534, 12.137], [-3.172, 12.686, 12.135], [-9.555, 6.309, 12.152], [-0.003, 3.172, 12.138], [0.033, 6.386, 12.149], [0.017, 9.502, 12.145], [-4.764, 7.935, 12.123], [-4.761, 11.105, 12.139], [-4.772, 14.279, 12.152], [-1.583, 4.77, 12.146], [-1.577, 7.941, 12.156], [-1.591, 11.113, 12.139], [-4.761, 4.76, 12.122], [-7.943, 7.924, 12.148], [1.591, 4.772, 12.158], [1.586, 7.935, 12.108], [-1.592, 1.576, 12.16], [-8.091, 17.685, 14.546], [-7.941, 20.656, 14.466], [-11.198, 23.759, 14.573], [-5.756, 22.83, 15.814], [-11.126, 26.963, 14.598], [-10.827, 29.982, 14.604], [-4.732, 17.456, 14.463], [-4.651, 20.431, 14.533], [-8.186, 23.938, 14.578], [-3.705, 24.844, 15.713], [-7.945, 26.978, 14.592], [-11.008, 20.669, 14.575], [-5.49, 16.657, 17.91], [-4.744, 19.64, 17.727], [-10.318, 20.859, 17.689], [-3.494, 22.486, 17.903], [-8.902, 24.092, 17.742], [-8.095, 27.421, 17.718], [-8.039, 18.404, 17.723], [-7.291, 21.394, 17.884], [-11.975, 23.538, 17.68], [-6.078, 25.104, 17.895], [-11.039, 26.487, 17.718], [-10.205, 29.839, 17.735], [-7.853, 19.013, 20.76], [-6.795, 22.187, 20.76], [-12.086, 23.774, 20.76], [-5.737, 25.361, 20.76], [-11.028, 26.948, 20.76], [-9.969, 30.123, 20.76], [-4.943, 19.013, 20.76], [-3.885, 22.187, 20.76], [-9.176, 23.774, 20.76], [-2.827, 25.361, 20.76], [-8.118, 26.948, 20.76], [-10.234, 20.6, 20.76], [-5.737, 16.632, 23.694], [-4.679, 19.806, 23.694], [-9.969, 21.393, 23.694], [-3.621, 22.98, 23.694], [-8.911, 24.568, 23.694], [-7.853, 27.742, 23.694], [-8.118, 18.219, 23.694], [-7.06, 21.393, 23.694], [-12.35, 22.981, 23.694], [-6.001, 24.568, 23.694], [-11.292, 26.155, 23.694], [-10.234, 29.329, 23.694]]}, "notes_on_the_results": {"known_limit": "The size of a negative barrier is unsure. Such a value says only that this method finds no barrier, with r²SCAN+rVV10's Fermi level above even HSE06's bulk conduction edge. Electrons can then enter the ceramic and bend its bands over 1 to 3 nm, so the value depends on the depth at which it's read, which here is the middle of a thin slab. On TiO₂ and titanates, and less so on NaTaO₃ and WO₃, a negative value may come more from the line-up than from bending, as it depends on which atoms place the edge. Which atoms place the edge correctly wasn't established.", "warnings": ["The first layer's atoms have moved sideways against one another by 1.1 Å in rms, so that layer has turned or rearranged under the rest of the film, and the results are for that structure. In PET-MAD this placing takes 0.62 J/m² to part, against a median of 0.55 for all 16.", "Relaxed from where they part, the two sides would give 0.93 J/m². The work to part is less, since a side lies lower when it's relaxed as it was first made.", "With so narrow a gap in HSE06, the slab probably has next to none in r²SCAN, so the barrier means little."]}, "run_times": ["search of a film's placings with PET-MAD (136 atoms): 140 s on 16 vCPUs (AMD EPYC).", "r²SCAN+rVV10 relaxation of a slab, 5 runs (48 to 136 atoms): 56 to 703 s each on 16 vCPUs (AMD EPYC, Intel Xeon).", "r²SCAN+rVV10 levels of a slab (136 atoms): 226 s on 16 vCPUs (Intel Xeon)."]}